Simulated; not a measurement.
{"formula": "Ni4GeB", "space_group": "C2/c", "property": "electric field gradients and quadrupole couplings", "method": {"name": "r²SCAN", "program": "our DFT code", "known_error": "In our tests on 74 crystals, 83 quadrupole couplings of various elements lay typically 10% from the measured ones, and within 25% four times in five, though small ones can be far off."}, "notes": ["The gradients are for atoms at rest. Vzz is the tensor's principal value of largest size. A coupling is the size of eQVzz/h, for the isotope's tabulated quadrupole moment Q (Stone, IAEA, INDC(NDS)-0833, 2021). A site's number counts its element's sites in the structure's order."], "caution": "Some of these results are doubtful; see the notes after them.", "values": {"sites": {"Ni1": {"Vzz_1e21_V_per_m2": -2.96, "asymmetry": 0.4, "isotope": "61Ni", "quadrupole_coupling_size_MHz": 11.6, "highest_NQR_line_MHz": 5.95}, "Ni2": {"Vzz_1e21_V_per_m2": 1.1, "asymmetry": 0.55, "isotope": "61Ni", "quadrupole_coupling_size_MHz": 4.3, "highest_NQR_line_MHz": 2.26}, "Ge": {"Vzz_1e21_V_per_m2": 5.63, "asymmetry": 0.45, "isotope": "73Ge", "quadrupole_coupling_size_MHz": 26.7, "highest_NQR_line_MHz": 4.37}, "B": {"Vzz_1e21_V_per_m2": 0.8, "asymmetry": 0.77, "Vzz_axis": "along c (towards a neighbouring B)", "isotope": "11B", "quadrupole_coupling_size_MHz": 0.785, "highest_NQR_line_MHz": 0.429}}}, "structure": {"cell": {"a": 6.456, "b": 9.687, "c": 4.182, "beta": 109.4}, "sites": [["Ni", "8f", 0.1116, 0.1701, 0.0647], ["Ni", "8f", 0.2171, 0.4219, 0.3511], ["Ge", "4e", 0, 0.6285, 0.25], ["B", "4e", 0, 0.9973, 0.25]], "relaxed_in": "r²SCAN", "starting_structure": "a calculated one from the Alexandria database"}, "ground_state": {"method": "r²SCAN", "program": "our DFT code", "energy_above_hull_meV_per_atom": 45, "magnetic_order": "none"}, "notes_on_the_results": {"notes": ["By Löwdin's projections, B's p orbital along the axis of Vzz holds 0.80 electrons, and the two across it 1.01 each on average. These counts move charge from anions to cations, so they compare only between sites with like neighbours, and to about 0.03 electron. In our tests such counts followed large changes of a gradient, but not always those of about 10%.", "The gradient at Ni1 and Ni2 is less sure than the known error says. In our repeats of gradients over 0.3 × 10²¹ V/m² that passed our other checks, our DFT code's and VASP's sizes differed by over a quarter at 17 of 48 sites of Ni and 12 of 44 of Ir, against 4% of all others.", "At Ni1, Ni2 and Ge, a coarser mesh of k-points may change the gradient by up to a quarter, or by 0.04 × 10²¹ V/m² where it is small."]}, "run_times": {"this_property": ["Our DFT code, r²SCAN single point with electric field gradients, 2 runs (12 atoms): 18 s (768 k-points) and 32 s (1,536 k-points) on 16 vCPUs (AMD EPYC).", "Our DFT code, r²SCAN single point (12 atoms, 768 k-points): 25 s on 16 vCPUs (AMD EPYC).", "Together these used 20 vCPU-minutes."]}}